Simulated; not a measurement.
{"formula": "C16H12CdN2O8", "space_group": "P2/c", "property": "relaxed structure and formation energy", "method": {"name": "r²SCAN+rVV10", "program": "dft", "known_error": "On molecular and organic crystals with hydrogen in our tests, none with a Hubbard U, it put 14 formation energies 0.1 eV per atom below their measured enthalpies, and made volumes 5% too small, on average. Its competing phases and elements may have used any of our builds. Put on one zero, their energies agreed within 0.13 meV per atom in nine of ten, but about one magnetic run in fifty ended in another state."}, "notes": ["The hull is built from a list of measured and predicted phases of these elements, in the same method. Most of those were relaxed by a learned potential and then loosely by DFT, which in a few left the potential's cell as it was.", "The formation energy leaves out zero-point energy, which matters with so much hydrogen.", "An organic compound can lie far above the hull and still keep, since its bonds change only over high barriers.", "The groups are judged by their atoms' distances, and leave out bonds to metals.", "A label such as H1 counts that element's sites, in the structure's order.", "The formation energy is relative to N₂ molecules, H₂ molecules, hcp Cd, graphite and O₂ molecules.", "Our list of phases has no other structure of this formula, so none was compared.", "The gap in r²SCAN+rVV10 is typically 20 to 30% too narrow, by our tests."], "caution": "Some of these results are doubtful; see the notes after them.", "structure": {"cell": {"a": 8.092, "b": 7.826, "c": 13.348, "beta": 104.84}, "sites": [["N", "4g", 0.3601, 0.1689, 0.0845], ["H", "4g", 0.1408, 0.312, 0.0322], ["H", "4g", 0.1862, 0.0343, 0.97], ["H", "4g", 0.2419, 0.2992, 0.3078], ["H", "4g", 0.2973, 0.4092, 0.5802], ["H", "4g", 0.3609, 0.0878, 0.5446], ["H", "4g", 0.4172, 0.0325, 0.3558], ["Cd", "2e", 0, 0.8015, 0.25], ["C", "4g", 0.1596, 0.0549, 0.617], ["C", "4g", 0.2674, 0.0111, 0.0474], ["C", "4g", 0.2766, 0.3195, 0.0686], ["C", "4g", 0.3521, 0.3726, 0.8448], ["C", "4g", 0.3653, 0.4702, 0.0942], ["C", "4g", 0.3776, 0.3073, 0.3434], ["C", "4g", 0.4582, 0.4651, 0.3644], ["C", "4g", 0.4714, 0.1598, 0.3691], ["O", "4g", 0.075, 0.1882, 0.5855], ["O", "4g", 0.1619, 0.0204, 0.2002], ["O", "4g", 0.1956, 0.3975, 0.8016], ["O", "4g", 0.4239, 0.2348, 0.8746]], "relaxed_in": "r²SCAN+rVV10", "before_relaxation": {"source": "a measured one from the Crystallography Open Database", "space_group": "P2/c", "cell": {"a": 7.862, "b": 7.844, "c": 14.287, "beta": 102.52}, "sites": [["N", "4g", 0.3614, 0.171, 0.0861], ["H", "4g", 0.1629, 0.3254, 0.0398], ["H", "4g", 0.1889, 0.0349, 0.9908], ["H", "4g", 0.2617, 0.3052, 0.3111], ["H", "4g", 0.3101, 0.4247, 0.5801], ["H", "4g", 0.3492, 0.0732, 0.5431], ["H", "4g", 0.4169, 0.0571, 0.3519], ["Cd", "2e", 0, 0.8008, 0.25], ["C", "4g", 0.1605, 0.0536, 0.6218], ["C", "4g", 0.2665, 0.0135, 0.0524], ["C", "4g", 0.2808, 0.3224, 0.0688], ["C", "4g", 0.3489, 0.3715, 0.8426], ["C", "4g", 0.3679, 0.4717, 0.0927], ["C", "4g", 0.3782, 0.3107, 0.3426], ["C", "4g", 0.4563, 0.4677, 0.3639], ["C", "4g", 0.4702, 0.1623, 0.3672], ["O", "4g", 0.0699, 0.1824, 0.5933], ["O", "4g", 0.1689, 0.0169, 0.2001], ["O", "4g", 0.1995, 0.394, 0.7936], ["O", "4g", 0.4119, 0.2379, 0.8783]]}}, "values": {"formation_energy_eV_per_atom": -0.435, "energy_above_hull_meV_per_atom": 219, "cohesive_energy_eV_per_atom": 5.18, "band_gap_eV": 2.76, "gap_is_direct": true, "least_direct_gap_eV": 2.76, "density_g_per_cm3": 1.92, "volume_Å3_per_atom": 10.48, "magnetic_order": "none", "covalent_groups_of_non_metals_per_formula_unit": {"C8H6NO4": 2}, "dimensions_of_bonding": 2, "is_polar": false, "nearest_neighbours_Å": {"H–C": 1.08, "C–O": 1.24, "N–C": 1.35, "C–C": 1.38, "Cd–O": 2.2}, "neighbours": {"N": "3 C (2 at 1.35 and 1 at 1.46 Å)", "H1, H2, H3, H4, H5 and H6": "1 C at 1.08 to 1.09 Å", "Cd": "6 O (2 at 2.20, 2 at 2.35 and 2 at 2.43 Å)", "C1 and C4": "2 O at 1.24 to 1.26 Å (125 to 128° apart) and 1 C at 1.52 Å", "C2": "2 H at 1.09 Å (110° apart), 1 N at 1.46 Å and 1 C at 1.52 Å (N–C–C 114°)", "C3 and C8": "1 H at 1.08 Å, 1 N at 1.35 Å and 1 C at 1.38 Å (N–C–C 120°)", "C5 and C6": "1 H at 1.08 Å and 2 C at 1.38 to 1.39 Å (C–C–C 119 to 120°)", "C7": "3 C (2 at 1.39 and 1 at 1.52 Å)", "O1, O2 and O3": "1 C at 1.25 to 1.26 Å and 1 Cd at 2.20 to 2.43 Å (C–O–Cd 88 to 126°)", "O4": "1 C at 1.24 Å"}, "shortest_distances_of_other_pairs_Å": {"Cd–C": 2.69}, "lowest_mixture_of_other_formulas": [{"formula": "(NH4)2CO3·H2O", "space_group": "Pnma", "share_of_atoms": 0.436, "formation_energy_eV_per_atom": -0.855, "structure_is_from": "OQMD"}, {"formula": "C", "share_of_atoms": 0.359}, {"formula": "CdCO3", "space_group": "R-3c", "share_of_atoms": 0.128, "formation_energy_eV_per_atom": -1.547, "structure_is_from": "the Materials Project"}, {"formula": "H2O", "space_group": "R-3", "share_of_atoms": 0.077, "formation_energy_eV_per_atom": -1.067, "structure_is_from": "the Materials Project"}], "energy_above_that_mixture_meV_per_atom": 219}, "measured": ["Measured at an unlisted temperature: a = 7.862 Å, b = 7.844 Å, c = 14.287 Å and β = 102.52° (Kong and Wu, CrystEngComm, 2012; COD 7207146). The relaxed volume is 5.0% smaller. In the measured cell, the relaxed fractional coordinates put every atom but H within 0.14 Å of its measured place, and every H within 0.30 Å. A measured place of H is often rough, above all where it was found with X-rays, which hardly see H and put it too near the atom that it is bonded to."], "notes_on_the_results": {"notes": ["DFT reaches this structure both by itself and after a learned potential has taken the relaxation's first steps. No distortion of lower symmetry was looked for, except any that an order of spins or orbitals brings, so the crystal may be unstable against one.", "Its cell's c ends 7% shorter than in the measured structure from which it began. The calculation leaves out thermal and zero-point expansion.", "The strongest bonds, judged by their lengths, form layers, and the shortest contact between those is H–O at 2.25 Å. Between atoms other than H it is N–O at 3.02 Å.", "No moments survive from a start with parallel spins.", "The band gap is direct, at Γ."]}, "run_times": {"relaxation_and_ground_state": ["The learned potential PET-MAD, first guess at the structure, which DFT may not use (78 atoms): 45 s on 4 vCPUs (AMD EPYC).", "r²SCAN+rVV10 single point, 2 runs (78 atoms, 12 k-points, spin-polarised): 20 to 22 s each on 16 vCPUs (AMD EPYC).", "r²SCAN+rVV10 relaxation, 5 runs (78 atoms): from 11 s (12 k-points, 2 steps) to 53 s (12 k-points, 14 steps) on 16 vCPUs (AMD EPYC), summing to 2.3 min.", "r²SCAN+rVV10 single point with band energies, 2 runs (78 atoms, 12 k-points): 26 s (bands at 44 k-points) and 34 s (bands at 59 k-points) on 16 vCPUs (AMD EPYC).", "Together these used 67 vCPU-minutes."]}}